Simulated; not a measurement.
{"title": "SiH₂Cl₂(g) → SiHCl₂* + H*, at the two atoms of one dimer (bare Si and bare Si) on otherwise H-covered Si(001)-2×1", "sort": "dissociative adsorption", "process": "epitaxy on Si from the vapour, or its doping, pretreatment or contamination", "equation": "SiH₂Cl₂(g) → SiHCl₂* + H*", "surface": "H-covered Si(001)-2×1: rows of dimers, eight to a cell. Each dangling bond bears H, except at the reacting site. The site is the two atoms of one dimer (Si and Si), which are bare. What it costs to uncover a site isn't counted. In the equation, * marks a group on the surface.", "molecules": ["dichlorosilane"], "series": [{"series": "dissociative adsorption, as the reaction changes (crystal: Si; face: (001)-2×1; cover of the other sites: H; at the two atoms of one dimer (bare Si and bare Si))", "what_changes": "the reaction", "here": "SiH₂Cl₂(g) → SiHCl₂* + H*"}, {"series": "dissociative adsorption, as the cover of the other sites changes (reaction: SiH₂Cl₂(g) → SiHCl₂* + H*; crystal: Si; face: (001)-2×1; at the two atoms of one dimer (bare Si and bare Si))", "what_changes": "the cover of the other sites", "here": "H"}, {"series": "dissociative adsorption, as the crystal changes (reaction: SiH₂Cl₂(g) → SiHCl₂* + H*; face: (001)-2×1; cover of the other sites: H; site: the two atoms of one dimer)", "what_changes": "the crystal", "here": "Si, at the two atoms of one dimer (bare Si and bare Si)"}, {"series": "dissociative adsorption, as the face changes (reaction: SiH₂Cl₂(g) → SiHCl₂* + H*; crystal: Si; cover of the other sites: H)", "what_changes": "the face", "here": "(001)-2×1, at the two atoms of one dimer (bare Si and bare Si)"}, {"series": "dissociative adsorption, as the site changes (reaction: SiH₂Cl₂(g) → SiHCl₂* + H*; crystal: Si; face: (001)-2×1; cover of the other sites: H)", "what_changes": "the site", "here": "at the two atoms of one dimer (bare Si and bare Si)"}, {"series": "dissociative adsorption, as the site's atoms change (reaction: SiH₂Cl₂(g) → SiHCl₂* + H*; crystal: Si; face: (001)-2×1; cover of the other sites: H; site: the two atoms of one dimer)", "what_changes": "the site's atoms", "here": "at the two atoms of one dimer (bare Si and bare Si)"}], "method": {"slab": "The slab has 7 atomic layers, and was built at the bulk's r²SCAN+rVV10 lattice constants. Its lowest two layers are held, as is the underside's ending of H. The top's reconstruction and cover were chosen, and weren't tested against others. For this record DFT relaxed all but the 64 held atoms of the slab's 158 (Si₁₁₂H₄₆), in a periodic cell of 15.37 by 15.37 Å at 90° (2.36 nm²) that is 27.5 Å high.", "dft": "Plane-wave PAW DFT in our DFT code, with a cutoff of 510 eV (around which the plane waves fade out), the single k-point (0.25, 0.25), Gaussian smearing of 0.02 eV and a dipole correction. Each gas is one molecule in a box, at the same cutoff. Structures were converged on r²SCAN+rVV10's own forces, to 0.03 eV/Å unless a doubt says otherwise, by our optimiser, in which a learned potential only chooses the next point. Each energy is then a single point with a search for lower electronic states, magnetic ones included. The values in HSE06-D3(BJ), rev-vdW-DF2 and RPBE are such single points on r²SCAN+rVV10's structures, and not those methods' own minima or saddles. RPBE has no dispersion term, so can put a state that dispersion binds, as it does a large adsorbed molecule, far too high.", "search": "Paths were searched with the potential PET-MAD (PET-MAD-S 1.6, learned from r²SCAN without spin), with D3(BJ) added. From 2 choices of reacting atoms it relaxed 101 poses with the bonds half made, tried to climb from 10 of them to saddles, and drove the bonds from 10 other starts, and found 7 paths, repeats included. 2 of the lowest paths were then tried in DFT. The record gives one that runs downhill from the gas if there is one, and otherwise the lowest, preferring those without side reactions. Each saddle has a negative curvature in DFT, and was followed down on both sides. A lower path, or another reaction altogether, may exist. Any barrier between the gas and the path's start wasn't searched for in DFT.", "clusters": "A value “on a cluster” is the slab's in HSE06-D3(BJ), plus the named method's less HSE06-D3(BJ)'s on H14Cl2Si10, which is cut from each structure around the reacting atoms, with H on its 12 cut bonds. A gas is its own cluster. Those runs are our DFT code's, all-electron and scalar-relativistic, with the functionals in x2c-TZVPPall with added diffuse functions, and with no counterpoise correction. CCSD(T) is on restricted Hartree–Fock orbitals, with a frozen core and frozen natural orbitals, in x2c-TZVPPall, and MP2 adds the step to x2c-QZVPPall with diffuse functions, without extrapolating. Whatever the cluster leaves out, such as most of a molecule's binding by dispersion, stays the hybrid's. As a test of the cut, the change from r²SCAN+rVV10 to HSE06-D3(BJ) in the barrier differs by 0.01 eV between cluster and slab, or 11% of that value.", "zero_point_terms": "They are harmonic, from the vibrations of 11 atoms at and around the reacting bonds, with all the others held. Each is for r²SCAN+rVV10's own states, and needn't suit a method whose value is between others.", "warnings": "The optimiser's points go through the program's interface for dynamics, which can warn of a trajectory's energy whenever the search jumps to an unrelated structure. A real change of electronic state at a given structure shows against its single point, and is then listed as a doubt."}, "known_errors": ["This sort of step missed our check against measurements. Against 3 measured activation energies of hydrides' and HCl's sticking on Si(001) and Ge(001), with zero-point terms added and the lowest of our mechanisms for each, r²SCAN+rVV10 was off by 0.33 eV on average (98% of their mean size), and too low in each. On the same structures the error was 0.26 eV (77%) in HSE06-D3(BJ), 0.21 eV (62%) in rev-vdW-DF2, 0.19 eV (57%) in RPBE. An apparent activation energy of sticking is only a rough measure of the saddle's energy from the gas.", "In 94 random steps of this kind, a second search with two to four times the tries found a path more than 0.1 eV lower, or one with no barrier, in 6, where barriers averaged 1.0 eV. Six slower ones hadn't ended, and neither search can find a mechanism that wasn't among its routes.", "On our structures, mostly of non-metals, VASP's single points repeated 133 of r²SCAN+rVV10's barriers to 0.008 eV on average (1% of their mean size), and 159 reaction energies to 0.012 eV (1%). A finer k-mesh moved such values by under 0.01 eV on average (under 1%), and by 0.17 eV at most.", "Energies are electronic ones, extrapolated to no smearing, with no zero-point, thermal or entropy terms and no spin–orbit coupling. They hold for this slab and coverage, and the slab's size wasn't varied for this case."], "reacting_bonds": {"site_and_mechanism": "SiHCl₂ goes to a surface Si atom and H to the other", "bonds_to_form": ["Si159–Si11", "H162–Si12"], "bonds_to_break": ["Si159–H162"]}, "outcome": "One saddle was found on the path.", "values": [{"quantity": "barrier", "definition": "The energy of the saddle less that of the path's start.", "eV": {"r²SCAN+rVV10": 0.11, "CCSD(T) on a cluster": 0.2, "HSE06-D3(BJ)": 0.09, "rev-vdW-DF2": 0.17, "RPBE": 0.22, "ωB97M-V on a cluster": 0.17}, "agreement": "The slab's 3 methods with dispersion span 0.08 eV, or 73% of r²SCAN+rVV10's value.", "zero_point_term_to_add_eV": {"r²SCAN+rVV10": -0.01}}, {"quantity": "saddle's energy from the gas", "definition": "The energy of the saddle less that of the reactants apart. It's negative where the saddle lies below the gas's level.", "eV": {"r²SCAN+rVV10": -0.23, "CCSD(T) on a cluster": -0.1, "HSE06-D3(BJ)": -0.4, "rev-vdW-DF2": -0.16, "RPBE": 0.37, "ωB97M-V on a cluster": -0.23}, "agreement": "The slab's 3 methods with dispersion agree on the sign, and span 0.24 eV, or 104% of r²SCAN+rVV10's value. RPBE, without dispersion, has the opposite sign to r²SCAN+rVV10.", "zero_point_term_to_add_eV": {"r²SCAN+rVV10": -0.01}}, {"quantity": "reverse barrier", "definition": "The energy of the saddle less that of the path's end.", "eV": {"r²SCAN+rVV10": 2.25, "CCSD(T) on a cluster": 2.37, "HSE06-D3(BJ)": 2.22, "rev-vdW-DF2": 2.11, "RPBE": 2.07, "ωB97M-V on a cluster": 2.31}, "agreement": "The slab's 3 methods with dispersion span 0.14 eV, or 6% of r²SCAN+rVV10's value.", "zero_point_term_to_add_eV": {"r²SCAN+rVV10": -0.03}}, {"quantity": "largest rise", "definition": "Each method's own largest rise from one state to a later one, between the reactants and the products, among the states that it calculated. In r²SCAN+rVV10 it's from the path's start to the saddle.", "eV": {"r²SCAN+rVV10": 0.11, "CCSD(T) on a cluster": 0.2, "HSE06-D3(BJ)": 0.09, "rev-vdW-DF2": 0.17, "RPBE": 0.37, "ωB97M-V on a cluster": 0.17}, "agreement": "The slab's 3 methods with dispersion span 0.08 eV, or 73% of r²SCAN+rVV10's value.", "zero_point_term_to_add_eV": {"r²SCAN+rVV10": -0.01}}, {"quantity": "adsorption energy", "definition": "The energy of the path's start less that of the reactants apart. It's negative where the gas binds, before it reacts. Only places near the reacting sites were searched.", "eV": {"r²SCAN+rVV10": -0.35, "CCSD(T) on a cluster": -0.3, "HSE06-D3(BJ)": -0.49, "rev-vdW-DF2": -0.33, "RPBE": 0.15, "ωB97M-V on a cluster": -0.4}, "agreement": "The slab's 3 methods with dispersion agree on the sign, and span 0.16 eV, or 46% of r²SCAN+rVV10's value. RPBE, without dispersion, has the opposite sign to r²SCAN+rVV10.", "zero_point_term_to_add_eV": {"r²SCAN+rVV10": 0.0}}, {"quantity": "reaction energy", "definition": "The energy of the path's end less that of the reactants apart. It's negative where the step releases energy. The product is the minimum in which this path ends, and may not be the lowest.", "eV": {"r²SCAN+rVV10": -2.48, "CCSD(T) on a cluster": -2.48, "HSE06-D3(BJ)": -2.62, "rev-vdW-DF2": -2.28, "RPBE": -1.7, "ωB97M-V on a cluster": -2.54}, "agreement": "The slab's 3 methods with dispersion agree on the sign, and span 0.34 eV, or 14% of r²SCAN+rVV10's value. RPBE, without dispersion, has the same sign as r²SCAN+rVV10.", "zero_point_term_to_add_eV": {"r²SCAN+rVV10": 0.02}}], "rate_constants": {"about": "log₁₀ of rates in s⁻¹ over one saddle at one site, by harmonic transition-state theory. Each takes its method's energies, and r²SCAN+rVV10's quantum vibrations of the atoms that the zero-point terms cover, with those under 50 cm⁻¹ raised to that. The spread is that of the methods with dispersion. It isn't the whole error, since tunnelling, other paths, anharmonic motion and the other atoms' entropy are left out. None is given where a barrier is too low for the theory, or from a molecule that the method binds by under 3kT. They haven't been checked against measurements, and aren't rates of growth or etching.", "tables": [{"of": "From the gas over the saddle. It's for a free site and an ideal gas at 1 Torr, and holds while adsorbed molecules mostly desorb again. None is given where they would mostly fill the site.", "rates": [{"celsius": 400, "log10_per_second": {"r²SCAN+rVV10": 2.5, "CCSD(T) on a cluster": 1.5, "HSE06-D3(BJ)": 3.7, "rev-vdW-DF2": 1.9, "RPBE": -2.1, "ωB97M-V on a cluster": 2.4}, "spread_in_decades": 2.2}, {"celsius": 600, "log10_per_second": {"r²SCAN+rVV10": 2.2, "CCSD(T) on a cluster": 1.5, "HSE06-D3(BJ)": 3.2, "rev-vdW-DF2": 1.8, "RPBE": -1.2, "ωB97M-V on a cluster": 2.2}, "spread_in_decades": 1.7}, {"celsius": 800, "log10_per_second": {"r²SCAN+rVV10": 2.1, "CCSD(T) on a cluster": 1.5, "HSE06-D3(BJ)": 2.9, "rev-vdW-DF2": 1.8, "RPBE": -0.7, "ωB97M-V on a cluster": 2.1}, "spread_in_decades": 1.4}, {"celsius": 1000, "log10_per_second": {"r²SCAN+rVV10": 2.1, "CCSD(T) on a cluster": 1.6, "HSE06-D3(BJ)": 2.8, "rev-vdW-DF2": 1.8, "RPBE": -0.3, "ωB97M-V on a cluster": 2.1}, "spread_in_decades": 1.2}]}, {"of": "From the path's start over the saddle. The molecule can desorb instead, so this doesn't rank gases by how readily they react.", "rates": [{"celsius": 400, "log10_per_second": {"r²SCAN+rVV10": 11.2, "CCSD(T) on a cluster": 10.6, "HSE06-D3(BJ)": 11.4, "rev-vdW-DF2": 10.8, "RPBE": null, "ωB97M-V on a cluster": 10.8}, "spread_in_decades": 0.8}, {"celsius": 600, "log10_per_second": {"r²SCAN+rVV10": 11.4, "CCSD(T) on a cluster": 11.0, "HSE06-D3(BJ)": 11.6, "rev-vdW-DF2": 11.1, "RPBE": null, "ωB97M-V on a cluster": 11.1}, "spread_in_decades": 0.6}, {"celsius": 800, "log10_per_second": {"r²SCAN+rVV10": 11.5, "CCSD(T) on a cluster": 11.2, "HSE06-D3(BJ)": 11.7, "rev-vdW-DF2": 11.3, "RPBE": null, "ωB97M-V on a cluster": 11.3}, "spread_in_decades": 0.5}, {"celsius": 1000, "log10_per_second": {"r²SCAN+rVV10": 11.6, "CCSD(T) on a cluster": null, "HSE06-D3(BJ)": 11.7, "rev-vdW-DF2": 11.4, "RPBE": null, "ωB97M-V on a cluster": 11.4}}]}, {"of": "Backwards from the path's end over the saddle.", "rates": [{"celsius": 400, "log10_per_second": {"r²SCAN+rVV10": -3.8, "CCSD(T) on a cluster": -4.7, "HSE06-D3(BJ)": -3.6, "rev-vdW-DF2": -2.8, "RPBE": -2.5, "ωB97M-V on a cluster": -4.3}, "spread_in_decades": 1.9}, {"celsius": 600, "log10_per_second": {"r²SCAN+rVV10": 0.0, "CCSD(T) on a cluster": -0.7, "HSE06-D3(BJ)": 0.2, "rev-vdW-DF2": 0.8, "RPBE": 1.1, "ωB97M-V on a cluster": -0.3}, "spread_in_decades": 1.5}, {"celsius": 800, "log10_per_second": {"r²SCAN+rVV10": 2.4, "CCSD(T) on a cluster": 1.8, "HSE06-D3(BJ)": 2.6, "rev-vdW-DF2": 3.1, "RPBE": 3.3, "ωB97M-V on a cluster": 2.1}, "spread_in_decades": 1.3}, {"celsius": 1000, "log10_per_second": {"r²SCAN+rVV10": 4.1, "CCSD(T) on a cluster": 3.6, "HSE06-D3(BJ)": 4.2, "rev-vdW-DF2": 4.6, "RPBE": 4.8, "ωB97M-V on a cluster": 3.8}, "spread_in_decades": 1.0}]}]}, "notes": ["HSE06-D3(BJ)'s values, and those on a cluster that build on them, are less sure, since the program warned of the surface before the step and the path's start (dispersion reference change)."], "states": {"about": "All of these are r²SCAN+rVV10's, unless a key names another method. An atom's number is its place in the cell, and a bonded neighbour is any atom within about 1.3 times the sum of the covalent radii, which at a saddle can be a mere contact. Energies count from the surface before the step, with any arriving gas far away. An imaginary wavenumber is from DFT's curvature along a direction that the optimiser's model gave, so its size is a lower limit. Stiff vibrations are the harmonic ones above 1300 cm⁻¹, of the atoms around the reacting bonds alone. Bader's charges are left out where their basins were doubtful, and on a slab with covalent bonds between like atoms, where their signs can mislead. Löwdin's are on another scale, and are too positive by the electrons that their orbitals miss, as their mean shows. A slab's gap and edges are those of the whole thin slab at its k-points, surface states and underside included, so they aren't the material's own. Those points omit Γ, so they can overstate even the slab's gap, and serve only to compare states. Where a molecule has no bound empty level, its LUMO is a state of its box. The dipole is the whole cell's, and is positive where its positive end is on top.", "in_order": [{"state": "the surface before the step", "is": "a minimum", "bonded_neighbours_Å": {"Si11": "Si12 2.30, Si23 2.38, Si27 2.38", "Si12": "Si11 2.30, Si28 2.33, Si24 2.33"}, "loewdin_charges_e": {"Si11": -0.14, "Si12": 0.22, "mean of all atoms": 0.04}, "gap_eV": {"r²SCAN+rVV10": 1.17, "HSE06-D3(BJ)": 1.56}, "band_edges_from_the_vacuum_eV": {"r²SCAN+rVV10": {"highest_filled": -5.15, "lowest_empty": -3.97}, "HSE06-D3(BJ)": {"highest_filled": -5.33, "lowest_empty": -3.77}}, "dipole_e_Å": 0.14}, {"state": "the arriving gas", "is": "a molecule of SiH₂Cl₂", "lengths_Å": {"Si159–H162": 1.47}, "stiff_vibrations_per_cm": [2268, 2280], "bonded_neighbours_Å": {"Si159": "H162 1.47, H163 1.47, Cl160 2.04, Cl161 2.04", "H162": "Si159 1.47"}, "loewdin_charges_e": {"Si159": 0.97, "H162": -0.08, "mean of all atoms": 0.07}, "homo_lumo_gap_eV": {"r²SCAN+rVV10": 7.38, "HSE06-D3(BJ)": 8.03}}, {"state": "the path's start", "is": "a minimum", "energy_eV": -0.35, "lengths_Å": {"Si159–Si11": 3.74, "H162–Si12": 1.89, "Si159–H162": 1.53}, "stiff_vibrations_per_cm": [1910, 2300], "bonded_neighbours_Å": {"Si11": "Si12 2.35, Si23 2.39, Si27 2.39", "Si12": "H162 1.89, Si28 2.34, Si24 2.34, Si11 2.35", "Si159": "H163 1.47, H162 1.53, Cl161 2.02, Cl160 2.03", "H162": "Si159 1.53, Si12 1.89"}, "loewdin_charges_e": {"Si11": -0.2, "Si12": 0.23, "Si159": 0.99, "H162": -0.1, "mean of all atoms": 0.04}, "gap_eV": {"r²SCAN+rVV10": 1.44, "HSE06-D3(BJ)": 1.85}, "dipole_e_Å": 0.29}, {"state": "the saddle", "is": "a saddle", "energy_eV": -0.23, "lengths_Å": {"Si159–Si11": 2.95, "H162–Si12": 1.68, "Si159–H162": 1.6}, "angles_deg": {"H162–Si159–Si11": 82, "Si159–H162–Si12": 115}, "imaginary_wavenumber_per_cm": 84, "stiff_vibrations_per_cm": [1343, 1620, 2282], "bonded_neighbours_Å": {"Si11": "Si12 2.37, Si23 2.38, Si27 2.38", "Si12": "H162 1.68, Si24 2.34, Si28 2.35, Si11 2.37, Si159 2.76", "Si159": "H163 1.47, H162 1.60, Cl161 2.03, Cl160 2.08, Si12 2.76", "H162": "Si159 1.60, Si12 1.68"}, "loewdin_charges_e": {"Si11": -0.2, "Si12": 0.24, "Si159": 0.95, "H162": -0.06, "mean of all atoms": 0.04}, "gap_eV": {"r²SCAN+rVV10": 1.66, "HSE06-D3(BJ)": 2.08}, "dipole_e_Å": 0.09}, {"state": "the path's end", "is": "a minimum", "energy_eV": -2.48, "lengths_Å": {"Si159–Si11": 2.33, "H162–Si12": 1.49, "Si159–H162": 3.61}, "stiff_vibrations_per_cm": [2165, 2221], "bonded_neighbours_Å": {"Si11": "Si159 2.33, Si27 2.36, Si23 2.36, Si12 2.41", "Si12": "H162 1.49, Si28 2.35, Si24 2.35, Si11 2.41", "Si159": "H163 1.48, Cl161 2.06, Cl160 2.06, Si11 2.33", "H162": "Si12 1.49"}, "loewdin_charges_e": {"Si11": -0.02, "Si12": 0.16, "Si159": 0.81, "H162": -0.04, "mean of all atoms": 0.04}, "gap_eV": {"r²SCAN+rVV10": 1.97, "HSE06-D3(BJ)": 2.43}, "dipole_e_Å": 0.0}]}, "structures": {"about": "Positions in Å of the reacting groups and the atoms that hold them, with the vacuum along +z. The slab is periodic in its plane, so two bonded atoms may be printed a cell apart. The minima and saddles are r²SCAN+rVV10's.", "the path's start": "Si11 8.23 7.69 15.25; Si12 10.49 7.69 14.61; Si23 7.81 5.83 13.80; Si24 11.42 5.72 13.74; Si27 7.81 9.54 13.81; Si28 11.42 9.66 13.74; Si159 11.08 7.23 17.63; Cl160 12.83 6.54 18.40; Cl161 10.43 8.87 18.62; H162 11.46 7.71 16.23; H163 10.08 6.17 17.58", "the saddle": "Si11 8.25 7.68 15.19; Si12 10.55 7.69 14.64; Si23 7.81 5.81 13.79; Si24 11.42 5.71 13.73; Si27 7.81 9.56 13.80; Si28 11.42 9.67 13.74; Si159 10.22 7.42 17.37; Cl160 11.86 6.99 18.57; Cl161 9.51 9.17 18.12; H162 11.24 7.68 16.17; H163 9.46 6.17 17.44", "the path's end": "Si11 8.43 7.69 14.97; Si12 10.84 7.69 14.98; Si23 7.80 5.75 13.77; Si24 11.42 5.75 13.77; Si27 7.79 9.62 13.78; Si28 11.42 9.62 13.77; Si159 7.84 7.58 17.22; Cl160 8.88 6.03 18.08; Cl161 8.42 9.31 18.18; H162 11.35 7.70 16.38; H163 6.41 7.37 17.53"}, "run_times": ["relaxations with the learned potential PET-MAD and D3(BJ) (158 atoms): 36 s on 8 vCPUs (Intel Xeon).", "search for the step's paths with the learned potential PET-MAD and D3(BJ) (163 atoms): 2,832 s on 16 vCPUs (AMD EPYC).", "r²SCAN+rVV10 relaxation in our DFT code, with the learned potential PET-MAD choosing the steps, 4 runs (158 to 163 atoms): 67 to 120 s each on 16 vCPUs (AMD EPYC).", "r²SCAN+rVV10 single point in our DFT code, with a search for lower electronic states, 7 runs (158 to 163 atoms): 90 to 171 s each on 16 vCPUs (AMD EPYC).", "r²SCAN+rVV10 relaxation of a molecule in our DFT code, with the learned potential PET-MAD choosing the steps (5 atoms): 17 s on 8 vCPUs (AMD EPYC).", "r²SCAN+rVV10 single point of a molecule in our DFT code, with a search for lower electronic states (5 atoms): 21 s on 8 vCPUs (AMD EPYC).", "r²SCAN+rVV10 search for saddles and their ends in our DFT code, with the learned potential PET-MAD choosing the steps (163 atoms): 857 s on 16 vCPUs (AMD EPYC).", "rev-vdW-DF2 single point of a molecule in our DFT code, with a search for lower electronic states (5 atoms): 11 s on 8 vCPUs (AMD EPYC).", "RPBE single point of a molecule in our DFT code, with a search for lower electronic states (5 atoms): 7 s on 8 vCPUs (AMD EPYC).", "HSE06-D3(BJ) single point of a molecule in our DFT code, with a search for lower electronic states (5 atoms): 16 s on 8 vCPUs (AMD EPYC).", "rev-vdW-DF2 single point in our DFT code, with a search for lower electronic states (158 atoms): 67 s on 16 vCPUs (AMD EPYC).", "RPBE single point in our DFT code, with a search for lower electronic states (158 atoms): 57 s on 16 vCPUs (AMD EPYC).", "HSE06-D3(BJ) single point in our DFT code, with a search for lower electronic states (158 atoms): 22 s on one H200.", "rev-vdW-DF2 single points on 3 structures in our DFT code, with a search for lower electronic states (163 atoms): 183 s on 16 vCPUs (AMD EPYC).", "RPBE single points on 3 structures in our DFT code, with a search for lower electronic states (163 atoms): 150 s on 16 vCPUs (AMD EPYC).", "HSE06-D3(BJ) single points on 3 structures in our DFT code, with a search for lower electronic states (163 atoms): 70 s on one H200.", "r²SCAN+rVV10 force constants by finite differences in our DFT code, 4 runs (158 to 163 atoms): 352 to 715 s each on 16 vCPUs (AMD EPYC).", "r²SCAN+rVV10 force constants by finite differences in our DFT code (5 atoms): 58 s on 8 vCPUs (AMD EPYC).", "single points of a molecule or a capped cluster in HSE06-D3(BJ), ωB97M-V, r²SCAN+rVV10, in a triple-zeta basis, in our DFT code, 5 runs (5 to 26 atoms): 3 to 35 s each on 8 vCPUs (AMD EPYC).", "CCSD(T) of a molecule or a capped cluster in a triple-zeta basis, with MP2 in a quadruple-zeta one, in our DFT code, 4 runs (21 to 26 atoms): 60 to 267 s each on 32 vCPUs (AMD EPYC, Intel Xeon).", "CCSD(T) of a molecule or a capped cluster in a triple-zeta basis, with MP2 in a quadruple-zeta one, in our DFT code (5 atoms): 5 s on 8 vCPUs (AMD EPYC)."]}